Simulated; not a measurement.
{"formula": "CrV3(PO4)6", "space_group": "R3", "property": "refractive index and optical absorption", "method": {"name": "r²SCAN+U by independent particles, moved to HSE06's gap, without excitons, local fields, phonons or spin–orbit coupling", "program": "dft", "known_error": "We have no test on magnets, and in our tests on 54 other crystals with direct gaps over 1.2 eV, it missed the refractive index measured below the gap by 3% on average."}, "notes": ["The onsets share the error of HSE06's gap. In our tests on 44 magnetic insulators of 3d metals, HSE06 missed the measured gap, mostly an edge of absorption, by 0.7 eV on average, and was usually too wide.", "Coordinates of k are in the reciprocal axes of the conventional cell.", "The remaining notes are on the crystal's structure and ground state.", "In our tests on oxides, the gap in r²SCAN with a U missed measured ones by 0.5 eV on average, and was about as often too wide as too narrow.", "r²SCAN+U can choose the wrong magnetic order, or give one to a crystal that really has none."], "caution": "Some of these results are doubtful; see the notes after them.", "values": {"refractive_index_at_long_wavelengths": 2.2, "electronic_permittivity": 4.82, "refractive_index_at_589_nm": 2.63, "refractive_index_at_589_nm_by_polarisation": {"across c": 2.68, "along c": 2.52}, "birefringence_at_long_wavelengths": 0.052, "birefringence_at_589_nm": 0.16, "abbe_number": null, "onset_of_direct_absorption_at_1_per_μm_eV": 1.94, "onset_above_band_gap_eV": 0.01, "onset_of_direct_absorption_at_10_per_μm_eV": 2.06, "direct_absorption_at_589_nm_per_μm": 12, "efficiency_of_an_ideal_solar_cell_0.5_μm_thick_by_direct_absorption_percent": 23.1}, "structure": {"cell": {"a": 8.3, "c": 21.454}, "sites": [["Cr", "3a", 0, 0, 0.0016], ["V", "3a", 0, 0, 0.2211], ["V", "3a", 0, 0, 0.4983], ["V", "3a", 0, 0, 0.7168], ["P", "9b", 0.0038, 0.2824, 0.108], ["P", "9b", -0.0023, 0.7198, 0.6093], ["O", "9b", -0.0112, 0.8136, 0.549], ["O", "9b", 0.064, 0.2099, 0.7634], ["O", "9b", 0.0023, 0.8226, 0.2695], ["O", "9b", 0.0708, 0.218, 0.0538], ["O", "9b", 0.1444, 0.4915, 0.1174], ["O", "9b", 0.1864, 0.7409, 0.6164], ["O", "9b", 0.1557, 0.4753, 0.8352], ["O", "9b", 0.192, 0.7315, 0.3313]], "relaxed_in": "r²SCAN+U (U = 1 eV on Cr and 1 eV on V)", "starting_structure": "a calculated one from the Materials Project"}, "ground_state": {"method": "r²SCAN+U", "program": "dft", "energy_above_hull_meV_per_atom": 36, "magnetic_order": "ferromagnetic", "kind_of_order_is_decided_in_this_method": false}, "notes_on_the_results": {"notes": ["Every transition is moved up by 1.03 eV, which makes the least direct gap 1.94 eV, as in HSE06. That is also its band gap, to within 0.02 eV.", "The transition across r²SCAN+U's least direct gap, at the zone-boundary point k = (0, 0.5, 1), is weak: its Kane energy 2|p|²/m is 0.01 eV, as a mean over polarisations (0.02 across c and 0.01 along c). The first transition at that point whose mean Kane energy is 1 eV or more lies 1.60 eV higher.", "Up to 9 eV, the mean ε₂, smoothed, has peaks of 2.6 at 2.2 eV, 7.2 at 3.5 eV and 2.4 at 7.3 eV.", "Light of 589 nm lies above the direct gap, so the index there is the real part of a complex one, which we haven't tested and which can change fast with the wavelength. The mean index doesn't rise from 656 nm to 486, where it is 2.61 and 2.43, so it has no Abbe number.", "Sunlight (AM1.5G) offers 16.3 mA/cm² above the band gap of 1.93 eV, of which a film 500 nm thick on a mirror, with no reflection at its front, absorbs 15.4. With only the radiative loss of a perfect absorber with that gap, a film's efficiency would be 23.1%. That is as uncertain as the absorption near the edge.", "The shift exceeds the gap that it corrects, so the strength of the absorption near the edge is uncertain. Where that absorption is strong, the index is uncertain too, even at long wavelengths. In a magnet one shift for all transitions is crude, and those within an ion's own shell, which colour many such crystals, are missing.", "The remaining notes are on the crystal's structure and ground state.", "The magnetic order is undecided, since the lowest states are too close to rank with confidence. The spins lie 8.3 Å or more apart and hardly couple, so they would be paramagnetic at all but the lowest temperatures."]}, "run_times": {"this_property": ["HSE06 single point with band energies (34 atoms, 16 k-points, bands at 6 k-points, spin-polarised): 2.9 min on 16 vCPUs (AMD EPYC).", "r²SCAN+U single point with independent-particle optics, 2 runs (34 atoms, 98 k-points, spin-polarised): 69 s (1 k-point for the optics, 63 empty bands) and 17 min (115 empty bands) on 16 vCPUs (AMD EPYC).", "Together these used 5.6 vCPU-hours."]}}